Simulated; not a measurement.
{"subject": "Diffusion of Ti along the Σ19 (331)[1-10] symmetric tilt boundary of Cu (fcc)", "series": ["Solutes and the host's own atoms diffusing along the Σ19 (331)[1-10] symmetric tilt boundary of Cu (fcc), in which the moving element changes", "Diffusion of Ti along grain boundaries of Cu (fcc), in which the boundary changes", "Diffusion of Ti along the Σ19 (331)[1-10] symmetric tilt boundary of metals, in which the host changes"], "method": "Plane-wave PAW r²SCAN, at a cutoff of 450 eV, with no spin–orbit coupling, zero-point energy, tunnelling or entropy. The periodic cell has 224 sites and one defect, 10.1 Å from its images. Its size is fixed, as are the atoms at its second boundary, 11.7 Å away. The perfect crystal's cell has 108 sites, and meshes that are about as dense. A learned potential proposed the defect's forms and the hops between them, some of several atoms at once, within about 4.5 Å of the boundary. An optimiser of ours then relaxed on r²SCAN's forces the forms that might be lowest, and the forms and saddles of the lowest routes, aiming at 0.03 eV/Å, on 4 k-points and with a Gaussian smearing of 0.25 eV. It passed by those of the host's hops that the potential, corrected by the case's DFT results, put about 0.3 eV or more under their route's top. Hops in which atoms pass from site to site in a ring round the cell were left out. Each relaxed hop was traced from end to end, in steps that move no atom by more than about 1 Å, so a short one may have no points but its ends and its top. No frequencies were calculated. Each energy is a single point on 24 k-points, with a search for lower electronic states, extrapolated from a smearing of 0.15 eV. There the program solves a few k-points and interpolates to the rest, and the search's trials take a coarser mesh. The other methods are such single points on r²SCAN's deciding structures, on 24 k-points, scaled to their own volume of Cu: PBEsol (360 eV, lengths × 0.9964) and RPBE (360 eV, lengths × 1.0269). Lengths, charges and moments are r²SCAN's. A route is a chain of hops that carries Ti on without end, at least partly along the named direction, and its migration barrier is its highest point over that defect's lowest form. A guest and its vacancy or extra atom travel together, within about half the cell's width, so routes on which they part are left out. Each activation energy counts from the lowest state in its own cell, so where the boundary binds the mover it can have a higher one than the crystal and still carry more. An activation energy adds the cost of forming that defect from the lowest state of Ti in the same cell, with the host's atoms taken from or given to the perfect crystal.", "known_errors": "In random cases without a gap, a second search, twice as hard and on another potential, changed the easiest direction's value by 0.03 eV on average (2% of the mean value), and by over 0.1 eV in 4 of 32, and the other direction's by 0.02 eV on average (1% of the mean value), and by over 0.1 eV in 3 of 32. In tests, mostly of metals' grain boundaries, a new search in a cell of about twice the area changed the easiest direction's value by 0.15 eV on average (8% of the mean value), and by over 0.1 eV in 7 of 12, and the other direction's by 0.13 eV on average (6% of the mean value), and by over 0.1 eV in 3 of 11. One ordered boundary or interface at 0 K isn't a real one, which is more disordered and has many routes.", "lab_check": "This sort missed its lab check, of activation energies in metals. Differences between guests in one metal were off by 0.41 eV, or 148% of their measured size. Differences between metals' self-diffusion were off by 0.50 eV, or 54% of their measured size. Most guests' measurements are of the triple product, which includes segregation, and were compared with the route's top over the guest in the perfect crystal. The median of three of our higher-energy boundaries stood for a polycrystal. Each was taken in its easiest direction, though a real polycrystal needs the harder ones too.", "clean_boundary": {"method": "r²SCAN", "crystal": "fcc", "sigma": 19, "disorientation_deg": 26.53, "energy_J_m2": 0.893, "excess_volume_A": 0.22, "work_of_separation_J_m2": 2.73, "roomiest_hole_radius_A": 2.01, "roomiest_hole_radius_in_the_bulk_A": 1.79, "repeat_in_coincidence_cells": 2, "found_by": "A search of 4,883 trials on interatomic potentials, ranked by the learned PET-MAD, varied the grains' slide, the boundary's number of atoms and its repeat, at the crystal's composition. r²SCAN relaxed the lowest candidates, and this is the lowest of those that ended soundly, or the simplest that ties with it. Another form lies within 3% of its energy."}, "doubts": ["Some of these results are doubtful; see the notes after them."], "in_the_perfect_crystal": [{"defect": "Ti on a site", "searched": {"PET-MAD": {"starts": 5, "forms": 1}, "r²SCAN": {"forms": 1}}, "forms": [{"form": "A", "Ti": {"neighbours_A": {"Cu": [2.57, 2.57, 2.57, 2.57, 2.57, 2.57, 2.57, 2.57, 2.57, 2.57, 2.57, 2.58]}, "next_atom_beyond_those_A": 3.57, "Voronoi_volume_A3": 12.0, "from_the_nearest_Cu_site_A": 0.0, "Bader_charge_e": 1.39, "moment_muB": 0.0}, "over_the_lowest_form_eV": {"r²SCAN": 0.0}}], "lowest_form_over_the_lowest_state_of_Ti_here_eV": {"r²SCAN": 0.0, "PBEsol": 0.0, "RPBE": 0.0}}, {"defect": "Ti in place of Cu, with one Cu vacancy", "searched": {"PET-MAD": {"starts": 20, "forms": 7, "paths": 17}, "r²SCAN": {"forms": 7, "paths": 2, "further_tops_looked_at": 5}}, "forms": [{"form": "A", "Ti": {"neighbours_A": {"Cu": [2.57, 2.57, 2.57, 2.57, 2.57, 2.57, 2.57, 2.57, 2.58, 2.58, 2.58, 2.58]}, "next_atom_beyond_those_A": 3.56, "Voronoi_volume_A3": 12.1, "from_the_nearest_Cu_site_A": 0.0, "Bader_charge_e": 1.39, "moment_muB": 0.0}, "emptiest_Cu_site_before_it_was_emptied": {"neighbours_A": {"Cu": [2.53, 2.53, 2.53, 2.53, 2.53, 2.53, 2.53, 2.53, 2.53, 2.53, 2.53, 2.53]}, "next_atom_beyond_those_A": 3.58, "Voronoi_volume_A3": 11.4}, "nearest_atom_to_that_site_now_A": 2.48, "Ti_to_that_A": 6.69, "over_the_lowest_form_eV": {"r²SCAN": 0.0}}, {"form": "B", "Ti": {"neighbours_A": {"Cu": [2.52, 2.53, 2.53, 2.53, 2.56, 2.56, 2.63, 2.63, 2.63, 2.63, 2.67]}, "next_atom_beyond_those_A": 3.39, "Voronoi_volume_A3": 13.3, "from_the_nearest_Cu_site_A": 0.17, "Bader_charge_e": 1.39, "moment_muB": 0.0}, "emptiest_Cu_site_before_it_was_emptied": {"neighbours_A": {"Cu": [2.53, 2.53, 2.53, 2.53, 2.53, 2.53, 2.53, 2.53, 2.53, 2.53, 2.53, 2.53]}, "next_atom_beyond_those_A": 3.58, "Voronoi_volume_A3": 11.4}, "nearest_atom_to_that_site_now_A": 2.36, "Ti_to_that_A": 2.36, "over_the_lowest_form_eV": {"r²SCAN": 0.01}}, {"form": "C", "Ti": {"neighbours_A": {"Cu": [2.57, 2.57, 2.57, 2.57, 2.57, 2.57, 2.57, 2.57, 2.57, 2.57, 2.58, 2.58]}, "next_atom_beyond_those_A": 3.56, "Voronoi_volume_A3": 12.0, "from_the_nearest_Cu_site_A": 0.0, "Bader_charge_e": 1.38, "moment_muB": 0.0}, "emptiest_Cu_site_before_it_was_emptied": {"neighbours_A": {"Cu": [2.53, 2.53, 2.53, 2.53, 2.53, 2.53, 2.53, 2.53, 2.53, 2.53, 2.53, 2.53]}, "next_atom_beyond_those_A": 3.58, "Voronoi_volume_A3": 11.4}, "nearest_atom_to_that_site_now_A": 2.49, "Ti_to_that_A": 5.65, "over_the_lowest_form_eV": {"r²SCAN": 0.05}}, {"form": "D", "Ti": {"neighbours_A": {"Cu": [2.56, 2.56, 2.57, 2.57, 2.57, 2.57, 2.57, 2.57, 2.57, 2.57, 2.57, 2.57]}, "next_atom_beyond_those_A": 3.56, "Voronoi_volume_A3": 12.0, "from_the_nearest_Cu_site_A": 0.01, "Bader_charge_e": 1.38, "moment_muB": 0.0}, "emptiest_Cu_site_before_it_was_emptied": {"neighbours_A": {"Cu": [2.53, 2.53, 2.53, 2.53, 2.53, 2.53, 2.53, 2.53, 2.53, 2.53, 2.53, 2.53]}, "next_atom_beyond_those_A": 3.58, "Voronoi_volume_A3": 11.4}, "nearest_atom_to_that_site_now_A": 2.49, "Ti_to_that_A": 3.58, "over_the_lowest_form_eV": {"r²SCAN": 0.07}}], "lowest_form_over_the_lowest_state_of_Ti_here_eV": {"r²SCAN": 1.14, "PBEsol": 1.23, "RPBE": 0.98}, "main_hops": [{"hop": 1, "between_forms": ["B", "B"], "atoms_that_move_A": [["Ti", 2.19]], "Ti_at_the_top": {"neighbours_A": {"Cu": [2.41, 2.41, 2.41, 2.41, 2.75, 2.75, 2.75, 2.76]}, "next_atom_beyond_those_A": 3.28, "Voronoi_volume_A3": 14.9, "Bader_charge_e": 1.4, "moment_muB": 0.33}, "top_over_its_two_ends_eV": {"r²SCAN": [0.57, 0.57]}, "top_over_the_lowest_form_eV": {"r²SCAN": 0.57}}, {"hop": 2, "between_forms": ["D", "B"], "atoms_that_move_A": [["Cu", 2.42]], "Cu_at_the_top": {"neighbours_A": {"Cu": [2.33, 2.33, 2.35, 2.35, 2.67, 2.74, 2.76], "Ti": [2.69]}, "next_atom_beyond_those_A": 3.25, "Voronoi_volume_A3": 14.4, "Bader_charge_e": -0.02, "moment_muB": 0.0}, "top_over_its_two_ends_eV": {"r²SCAN": [0.67, 0.73]}, "top_over_the_lowest_form_eV": {"r²SCAN": 0.74}}], "lowest_route_in_any_direction": {"hops_in_a_repeat": 5, "repeat_A": 2.53, "highest_hop": 2, "migration_barrier_eV": {"r²SCAN": 0.74, "PBEsol": 0.74, "RPBE": 0.63}}}, {"defect": "Ti as an interstitial, or on a site beside an interstitial Cu atom", "not_calculated": "The learned potential put this defect's forms, and any routes that it found, over 1 eV above another's."}], "at_the_boundary": [{"defect": "Ti on a site", "searched": {"PET-MAD": {"starts": 27, "forms": 11}, "r²SCAN": {"forms": 3}}, "forms": [{"form": "A", "Ti": {"height_A": 2.3, "neighbours_A": {"Cu": [2.56, 2.56, 2.61, 2.61, 2.64, 2.64, 2.64, 2.64, 2.66, 2.66, 2.7, 2.74, 2.74]}, "next_atom_beyond_those_A": 3.64, "Voronoi_volume_A3": 12.7, "from_the_nearest_Cu_site_A": 0.07, "Bader_charge_e": 1.41, "moment_muB": 0.0}, "over_the_lowest_form_eV": {"r²SCAN": 0.0}}], "lowest_form_over_the_lowest_state_of_Ti_here_eV": {"r²SCAN": 0.0, "PBEsol": 0.0, "RPBE": 0.0}}, {"defect": "Ti in place of Cu, with one Cu vacancy", "searched": {"PET-MAD": {"starts": 263, "forms": 242, "paths": 759}, "r²SCAN": {"forms": 19, "paths": 20, "further_tops_looked_at": 37}}, "forms": [{"form": "A", "Ti": {"height_A": 0.72, "neighbours_A": {"Cu": [2.7, 2.7, 2.74, 2.75, 2.76, 2.76, 2.77, 2.77, 2.77, 2.8, 2.8]}, "next_atom_beyond_those_A": 3.24, "Voronoi_volume_A3": 16.0, "from_the_nearest_Cu_site_A": 1.13, "Bader_charge_e": 1.42, "moment_muB": 0.78}, "emptiest_Cu_site_before_it_was_emptied": {"height_A": 0.04, "neighbours_A": {"Cu": [2.39, 2.48, 2.51, 2.51, 2.51, 2.51, 2.53, 2.53, 2.73, 2.73, 2.73]}, "next_atom_beyond_those_A": 3.34, "Voronoi_volume_A3": 12.4}, "nearest_atom_to_that_site_now_A": 1.34, "Ti_to_that_A": 1.34, "over_the_lowest_form_eV": {"r²SCAN": 0.0}}, {"form": "B", "Ti": {"height_A": 0.08, "neighbours_A": {"Cu": [2.56, 2.58, 2.6, 2.61, 2.63, 2.66, 2.74, 2.79, 2.95, 3.02, 3.08, 3.12, 3.2]}, "next_atom_beyond_those_A": 3.24, "Voronoi_volume_A3": 15.1, "from_the_nearest_Cu_site_A": 1.04, "Bader_charge_e": 1.43, "moment_muB": 0.38}, "emptiest_Cu_site_before_it_was_emptied": {"height_A": 1.1, "neighbours_A": {"Cu": [2.42, 2.42, 2.44, 2.44, 2.47, 2.47, 2.48, 2.51, 2.51, 2.53, 2.53]}, "next_atom_beyond_those_A": 3.27, "Voronoi_volume_A3": 11.2}, "nearest_atom_to_that_site_now_A": 1.45, "Ti_to_that_A": 1.45, "over_the_lowest_form_eV": {"r²SCAN": 0.54}}, {"form": "C", "Ti": {"height_A": 0.02, "neighbours_A": {"Cu": [2.43, 2.55, 2.56, 2.59, 2.59, 2.59, 2.66, 2.67, 2.76, 2.77, 2.86, 3.11]}, "next_atom_beyond_those_A": 3.34, "Voronoi_volume_A3": 13.6, "from_the_nearest_Cu_site_A": 0.17, "Bader_charge_e": 1.41, "moment_muB": 0.0}, "emptiest_Cu_site_before_it_was_emptied": {"height_A": 1.1, "neighbours_A": {"Cu": [2.42, 2.42, 2.44, 2.44, 2.47, 2.47, 2.48, 2.51, 2.51, 2.53, 2.53]}, "next_atom_beyond_those_A": 3.27, "Voronoi_volume_A3": 11.2}, "nearest_atom_to_that_site_now_A": 2.3, "Ti_to_that_A": 5.25, "over_the_lowest_form_eV": {"r²SCAN": 0.65}}, {"form": "D", "Ti": {"height_A": 0.03, "neighbours_A": {"Cu": [2.43, 2.55, 2.56, 2.58, 2.59, 2.6, 2.66, 2.66, 2.73, 2.74, 2.86, 3.01]}, "next_atom_beyond_those_A": 3.31, "Voronoi_volume_A3": 13.4, "from_the_nearest_Cu_site_A": 0.16, "Bader_charge_e": 1.4, "moment_muB": 0.0}, "emptiest_Cu_site_before_it_was_emptied": {"height_A": 1.1, "neighbours_A": {"Cu": [2.42, 2.42, 2.44, 2.44, 2.47, 2.47, 2.48, 2.51, 2.51, 2.53, 2.53]}, "next_atom_beyond_those_A": 3.27, "Voronoi_volume_A3": 11.2}, "nearest_atom_to_that_site_now_A": 2.29, "Ti_to_that_A": 3.87, "over_the_lowest_form_eV": {"r²SCAN": 0.65}}, {"form": "E", "Ti": {"height_A": 0.03, "neighbours_A": {"Cu": [2.41, 2.57, 2.57, 2.59, 2.6, 2.61, 2.66, 2.66, 2.77, 2.78, 2.83]}, "next_atom_beyond_those_A": 3.22, "Voronoi_volume_A3": 13.7, "from_the_nearest_Cu_site_A": 0.18, "Bader_charge_e": 1.41, "moment_muB": 0.0}, "emptiest_Cu_site_before_it_was_emptied": {"height_A": 0.92, "neighbours_A": {"Cu": [2.42, 2.42, 2.44, 2.44, 2.44, 2.48, 2.53, 2.53, 2.56, 2.56]}, "next_atom_beyond_those_A": 3.12, "Voronoi_volume_A3": 11.9}, "nearest_atom_to_that_site_now_A": 2.3, "Ti_to_that_A": 4.08, "over_the_lowest_form_eV": {"r²SCAN": 0.66}}, {"form": "F", "Ti": {"height_A": 1.0, "neighbours_A": {"Cu": [2.46, 2.46, 2.53, 2.54, 2.55, 2.56, 2.57, 2.57, 2.58, 2.59, 2.6]}, "next_atom_beyond_those_A": 3.38, "Voronoi_volume_A3": 12.4, "from_the_nearest_Cu_site_A": 0.17, "Bader_charge_e": 1.37, "moment_muB": 0.0}, "emptiest_Cu_site_before_it_was_emptied": {"height_A": 0.04, "neighbours_A": {"Cu": [2.39, 2.48, 2.51, 2.51, 2.51, 2.51, 2.53, 2.53, 2.73, 2.73, 2.73]}, "next_atom_beyond_those_A": 3.34, "Voronoi_volume_A3": 12.4}, "nearest_atom_to_that_site_now_A": 1.37, "Ti_to_that_A": 5.25, "host_atoms_well_off_their_sites": 1, "over_the_lowest_form_eV": {"r²SCAN": 1.08}}], "main_hops": [{"hop": 1, "between_forms": ["A", "D"], "atoms_that_move_A": [["Cu", 2.26], ["Ti", 1.18]], "Ti_at_the_top": {"height_A": 0.17, "neighbours_A": {"Cu": [2.51, 2.57, 2.58, 2.61, 2.62, 2.62, 2.64, 2.69, 2.73, 2.78, 2.9, 3.02, 3.11]}, "next_atom_beyond_those_A": 3.49, "Voronoi_volume_A3": 13.6, "Bader_charge_e": 1.4, "moment_muB": 0.0}, "top_over_its_two_ends_eV": {"r²SCAN": [0.78, 0.13]}, "top_over_the_lowest_form_eV": {"r²SCAN": 0.78}}, {"hop": 2, "between_forms": ["D", "E"], "atoms_that_move_A": [["Cu", 2.17]], "Cu_at_the_top": {"height_A": 0.18, "neighbours_A": {"Cu": [2.37, 2.42, 2.46, 2.55, 2.56, 2.57, 2.8, 2.94]}, "next_atom_beyond_those_A": 3.03, "Voronoi_volume_A3": 14.6, "Bader_charge_e": 0.08, "moment_muB": 0.0}, "top_over_its_two_ends_eV": {"r²SCAN": [0.26, 0.25]}, "top_over_the_lowest_form_eV": {"r²SCAN": 0.91}}, {"hop": 3, "between_forms": ["one that isn't listed", "one that isn't listed"], "atoms_that_move_A": [["Cu", 2.14]], "Cu_at_the_top": {"height_A": 0.92, "neighbours_A": {"Cu": [2.35, 2.39, 2.45, 2.5, 2.54, 2.59, 2.73]}, "next_atom_beyond_those_A": 3.04, "Voronoi_volume_A3": 14.4, "Bader_charge_e": 0.07, "moment_muB": 0.0}, "top_over_the_lowest_form_eV": {"r²SCAN": 0.92}}, {"hop": 4, "between_forms": ["C", "one that isn't listed"], "atoms_that_move_A": [["Cu", 2.17]], "Cu_at_the_top": {"height_A": 0.2, "neighbours_A": {"Cu": [2.43, 2.47, 2.48, 2.55, 2.56, 2.59, 2.62]}, "next_atom_beyond_those_A": 2.97, "Voronoi_volume_A3": 14.4, "Bader_charge_e": 0.08, "moment_muB": 0.0}, "top_over_the_lowest_form_eV": {"r²SCAN": 0.93}}, {"hop": 5, "between_forms": ["C", "E"], "atoms_that_move_A": [["Cu", 2.19]], "Cu_at_the_top": {"height_A": 0.19, "neighbours_A": {"Cu": [2.42, 2.47, 2.48, 2.55, 2.55, 2.57, 2.68]}, "next_atom_beyond_those_A": 2.97, "Voronoi_volume_A3": 14.5, "Bader_charge_e": 0.1, "moment_muB": 0.0}, "top_over_its_two_ends_eV": {"r²SCAN": [0.28, 0.27]}, "top_over_the_lowest_form_eV": {"r²SCAN": 0.93}}, {"hop": 6, "between_forms": ["F", "one that isn't listed"], "atoms_that_move_A": [["Cu", 2.3], ["Ti", 1.93], ["Cu", 1.39]], "Ti_at_the_top": {"height_A": 0.96, "neighbours_A": {"Cu": [2.46, 2.47, 2.49, 2.53, 2.58, 2.62, 2.7, 2.74, 2.81, 2.88, 2.93]}, "next_atom_beyond_those_A": 3.11, "Voronoi_volume_A3": 13.7, "Bader_charge_e": 1.4, "moment_muB": 0.0}, "top_over_the_lowest_form_eV": {"r²SCAN": 1.27}}, {"hop": 7, "between_forms": ["F", "B"], "atoms_that_move_A": [["Cu", 2.22], ["Cu", 2.1], ["Ti", 1.32], ["Cu", 1.11]], "Ti_at_the_top": {"height_A": 0.91, "neighbours_A": {"Cu": [2.47, 2.48, 2.51, 2.56, 2.57, 2.57, 2.57, 2.58, 2.58, 2.6, 2.62]}, "next_atom_beyond_those_A": 3.37, "Voronoi_volume_A3": 12.4, "Bader_charge_e": 1.37, "moment_muB": -0.0}, "top_over_its_two_ends_eV": {"r²SCAN": [0.24, 0.78]}, "top_over_the_lowest_form_eV": {"r²SCAN": 1.32}}], "lowest_route_along_[1-10]": {"hops_in_a_repeat": 13, "repeat_A": {"[1-10]": 2.53, "[11-6]": 0.0}, "highest_hop": 5, "migration_barrier_eV": {"r²SCAN": 0.93, "PBEsol": 0.94, "RPBE": 0.76}}, "lowest_route_along_[11-6]": {"hops_in_a_repeat": 28, "repeat_A": {"[1-10]": 0.0, "[11-6]": 11.02}, "highest_hop": 7, "migration_barrier_eV": {"r²SCAN": 1.32, "PBEsol": 1.32, "RPBE": 1.06}}}, {"defect": "Ti as an interstitial, or on a site beside an interstitial Cu atom", "searched": {"PET-MAD": {"starts": 178, "forms": 69, "paths": 1117}, "r²SCAN": {"forms": 12, "paths": 7, "further_tops_looked_at": 10}}, "forms": [{"form": "A", "Ti": {"height_A": 2.3, "neighbours_A": {"Cu": [2.58, 2.58, 2.61, 2.62, 2.65, 2.65, 2.66, 2.67, 2.71, 2.71, 2.72, 2.72, 2.73]}, "next_atom_beyond_those_A": 3.21, "Voronoi_volume_A3": 12.9, "from_the_nearest_Cu_site_A": 0.08, "Bader_charge_e": 1.43, "moment_muB": -0.0}, "Cu_atom_farthest_off_a_site": {"height_A": 0.13, "neighbours_A": {"Cu": [2.24, 2.29, 2.29, 2.3, 2.33, 2.33, 2.39, 2.4]}, "next_atom_beyond_those_A": 3.11, "Voronoi_volume_A3": 10.7, "from_the_nearest_Cu_site_A": 1.94}, "Ti_to_that_A": 3.21, "host_atoms_well_off_their_sites": 1, "over_the_lowest_form_eV": {"r²SCAN": 0.0}}, {"form": "B", "Ti": {"height_A": 1.58, "neighbours_A": {"Cu": [2.49, 2.51, 2.52, 2.54, 2.6, 2.61, 2.64, 2.66, 2.73, 2.73, 2.75]}, "next_atom_beyond_those_A": 3.08, "Voronoi_volume_A3": 13.2, "from_the_nearest_Cu_site_A": 0.24, "Bader_charge_e": 1.41, "moment_muB": -0.0}, "Cu_atom_farthest_off_a_site": {"height_A": 0.04, "neighbours_A": {"Cu": [2.23, 2.24, 2.28, 2.3, 2.35, 2.47, 2.5, 2.68, 2.72], "Ti": [2.51]}, "next_atom_beyond_those_A": 3.44, "Voronoi_volume_A3": 10.7, "from_the_nearest_Cu_site_A": 1.85}, "Ti_to_that_A": 2.51, "host_atoms_well_off_their_sites": 1, "over_the_lowest_form_eV": {"r²SCAN": 0.34}}, {"form": "C", "Ti": {"height_A": 0.88, "neighbours_A": {"Cu": [2.47, 2.51, 2.54, 2.54, 2.55, 2.56, 2.58, 2.67, 2.67, 2.68]}, "next_atom_beyond_those_A": 2.99, "Voronoi_volume_A3": 13.1, "from_the_nearest_Cu_site_A": 0.18, "Bader_charge_e": 1.4, "moment_muB": -0.0}, "Cu_atom_farthest_off_a_site": {"height_A": 0.03, "neighbours_A": {"Cu": [2.25, 2.25, 2.32, 2.34, 2.38, 2.41, 2.47, 2.59, 2.6]}, "next_atom_beyond_those_A": 2.95, "Voronoi_volume_A3": 11.1, "from_the_nearest_Cu_site_A": 1.75}, "Ti_to_that_A": 4.35, "host_atoms_well_off_their_sites": 3, "over_the_lowest_form_eV": {"r²SCAN": 0.52}}, {"form": "D", "Ti": {"height_A": 0.46, "neighbours_A": {"Cu": [2.34, 2.35, 2.36, 2.42, 2.52, 2.52, 2.53, 2.53]}, "next_atom_beyond_those_A": 2.91, "Voronoi_volume_A3": 12.2, "from_the_nearest_Cu_site_A": 1.76, "Bader_charge_e": 1.34, "moment_muB": 0.0}, "over_the_lowest_form_eV": {"r²SCAN": 1.08}}], "main_hops": [{"hop": 1, "between_forms": ["one that isn't listed", "one that isn't listed"], "atoms_that_move_A": [["Cu", 2.11], ["Cu", 1.97], ["Cu", 1.9]], "Cu_at_the_top": {"height_A": 0.79, "neighbours_A": {"Cu": [2.32, 2.33, 2.34, 2.36, 2.45, 2.48, 2.57, 2.58, 2.75, 2.87]}, "next_atom_beyond_those_A": 2.95, "Voronoi_volume_A3": 11.7, "Bader_charge_e": -0.01, "moment_muB": -0.0}, "top_over_the_lowest_form_eV": {"r²SCAN": 0.76}}, {"hop": 2, "between_forms": ["B", "B"], "atoms_that_move_A": [["Cu", 2.33], ["Cu", 2.33], ["Ti", 2.17]], "Ti_at_the_top": {"height_A": 1.74, "neighbours_A": {"Cu": [2.41, 2.46, 2.46, 2.47, 2.53, 2.66, 2.66, 2.69, 2.69]}, "next_atom_beyond_those_A": 3.1, "Voronoi_volume_A3": 13.4, "Bader_charge_e": 1.38, "moment_muB": -0.0}, "top_over_its_two_ends_eV": {"r²SCAN": [0.46, 0.46]}, "top_over_the_lowest_form_eV": {"r²SCAN": 0.8}}, {"hop": 3, "between_forms": ["C", "D"], "atoms_that_move_A": [["Cu", 2.32], ["Ti", 2.3], ["Cu", 2.08], ["Cu", 0.99], ["Cu", 0.83]], "Ti_at_the_top": {"height_A": 0.11, "neighbours_A": {"Cu": [2.32, 2.33, 2.34, 2.36, 2.46, 2.47, 2.6, 2.64, 2.81, 2.83]}, "next_atom_beyond_those_A": 3.15, "Voronoi_volume_A3": 12.0, "Bader_charge_e": 1.31, "moment_muB": 0.0}, "top_over_its_two_ends_eV": {"r²SCAN": [0.95, 0.39]}, "top_over_the_lowest_form_eV": {"r²SCAN": 1.46}}], "lowest_route_along_[1-10]": {"hops_in_a_repeat": 8, "repeat_A": {"[1-10]": 2.53, "[11-6]": 0.0}, "highest_hop": 2, "migration_barrier_eV": {"r²SCAN": 0.8, "PBEsol": 0.77, "RPBE": 0.69}}, "lowest_route_along_[11-6]": {"hops_in_a_repeat": 12, "repeat_A": {"[1-10]": 0.0, "[11-6]": 11.02}, "highest_hop": 3, "migration_barrier_eV": {"r²SCAN": 1.46, "PBEsol": 1.43, "RPBE": 1.25}}}], "result": {"in the perfect crystal": {"carried_in_r²SCAN_by": "Ti in place of Cu, with one Cu vacancy", "activation_energy_eV": {"r²SCAN": 1.87, "PBEsol": 1.97, "RPBE": 1.62}}, "along [1-10]": {"carried_in_r²SCAN_by": "Ti in place of Cu, with one Cu vacancy", "activation_energy_eV": {"r²SCAN": 1.27, "PBEsol": 1.33, "RPBE": 1.11}}, "along [11-6]": {"carried_in_r²SCAN_by": "Ti in place of Cu, with one Cu vacancy", "activation_energy_eV": {"r²SCAN": 1.66, "PBEsol": 1.7, "RPBE": 1.41}}, "segregation_energy_eV_negative_if_bound": {"r²SCAN": -0.36, "PBEsol": -0.36, "RPBE": -0.29}, "easiest_top_over_the_lowest_state_in_the_perfect_crystal_eV": {"r²SCAN": 0.91, "PBEsol": 0.96, "RPBE": 0.82}, "easiest_direction_less_the_perfect_crystal_eV": {"r²SCAN": -0.6, "PBEsol": -0.65, "RPBE": -0.5}, "agreement": "The methods agree on the sign. In r²SCAN, PBEsol and RPBE the activation energy is lower along the boundary. They span 0.15 eV, or 23% of the largest.", "with_the_segregation_energy_counted": {"about": "That difference plus the segregation energy is the change in the activation energy of the flux of Ti, while it's dilute and in equilibrium with the perfect crystal. A strongly bound one soon fills its sites, and then gains less.", "easiest_direction_less_the_perfect_crystal_eV": {"r²SCAN": -0.96, "PBEsol": -1.01, "RPBE": -0.8}, "agreement": "The methods agree on the sign. In r²SCAN, PBEsol and RPBE that flux has a lower activation energy along the boundary. They span 0.21 eV, or 21% of the largest."}, "log10_rates": {"about": "The common logarithm of (kT/h) exp(−E/kT), per second, with that activation energy as E. The prefactor is assumed, and entropies and correlation are left out, so it may be off by a few powers of ten.", "at_100_C": {"easiest direction": {"r²SCAN": -4.3, "PBEsol": -5.1, "RPBE": -2.1, "spread": 3.0}, "perfect crystal": {"r²SCAN": -12.4, "PBEsol": -13.7, "RPBE": -9.0, "spread": 4.7}}, "at_400_C": {"easiest direction": {"r²SCAN": 3.6, "PBEsol": 3.2, "RPBE": 4.8, "spread": 1.6}, "perfect crystal": {"r²SCAN": -0.9, "PBEsol": -1.6, "RPBE": 1.0, "spread": 2.6}}}}, "structures": {"of": "Ti in place of Cu, with one Cu vacancy, at the boundary, relaxed in r²SCAN", "cell_A": [[10.1135, 0.0, 0.0], [5.0567, 11.0209, 0.0], [0.0, 0.0, 23.4153]], "boundary_at_z_A": 11.71, "symbols": "Cu Cu Cu Cu Cu Cu Cu Cu Cu Cu Cu Cu Cu Cu Cu Cu Cu Cu Cu Cu Cu Cu Cu Cu Cu Cu Cu Cu Cu Cu Cu Cu Cu Cu Cu Cu Cu Cu Cu Cu Cu Cu Cu Cu Cu Cu Cu Cu Cu Cu Cu Cu Cu Cu Cu Cu Cu Cu Cu Cu Cu Cu Cu Cu Cu Cu Cu Cu Cu Cu Cu Cu Cu Cu Cu Cu Cu Cu Cu Cu Cu Cu Cu Cu Cu Cu Cu Cu Cu Cu Cu Cu Cu Cu Cu Cu Cu Cu Cu Cu Cu Cu Cu Cu Cu Cu Cu Cu Cu Cu Cu Cu Cu Cu Cu Cu Cu Cu Cu Cu Cu Cu Cu Cu Cu Cu Cu Cu Cu Cu Cu Cu Cu Cu Cu Cu Cu Cu Cu Cu Cu Cu Cu Cu Cu Cu Cu Cu Cu Cu Cu Cu Cu Cu Cu Cu Cu Cu Cu Cu Cu Cu Cu Cu Cu Cu Cu Cu Cu Cu Cu Cu Cu Cu Cu Cu Cu Cu Cu Cu Cu Cu Cu Cu Cu Cu Cu Cu Cu Cu Cu Cu Cu Cu Cu Cu Cu Cu Cu Cu Cu Cu Cu Cu Cu Cu Cu Cu Cu Cu Cu Cu Cu Cu Cu Cu Cu Cu Cu Cu Cu Cu Ti", "lowest_form_A": [[1.26, 10.59, 0.04], [1.26, 7.37, 0.92], [0.0, 1.46, 1.1], [1.26, 3.48, 1.74], [0.0, 9.27, 1.76], [0.0, 3.76, 21.65], [1.26, 8.99, 21.68], [0.0, 6.97, 22.31], [1.26, 1.86, 22.49], [1.26, 5.08, 23.37], [3.79, 10.59, 0.04], [3.79, 7.37, 0.92], [2.53, 1.46, 1.1], [3.79, 3.48, 1.74], [2.53, 9.27, 1.76], [2.53, 3.76, 21.65], [3.79, 8.99, 21.68], [2.53, 6.97, 22.31], [3.79, 1.86, 22.49], [3.79, 5.08, 23.37], [6.32, 10.59, 0.04], [6.32, 7.37, 0.92], [5.06, 1.46, 1.1], [6.32, 3.48, 1.74], [5.06, 9.27, 1.76], [5.06, 3.76, 21.65], [6.32, 8.99, 21.68], [5.06, 6.97, 22.31], [6.32, 1.86, 22.49], [6.32, 5.08, 23.37], [8.85, 10.59, 0.04], [8.85, 7.37, 0.92], [7.58, 1.46, 1.1], [8.85, 3.48, 1.74], [7.58, 9.27, 1.76], [7.58, 3.76, 21.65], [8.85, 8.99, 21.68], [7.58, 6.97, 22.31], [8.85, 1.86, 22.49], [8.85, 5.08, 23.37], [-0.0, 5.63, 2.31], [1.26, 0.13, 2.72], [1.26, 7.69, 3.34], [0.0, 2.16, 3.49], [1.26, 4.24, 4.12], [-0.0, 9.69, 4.29], [0.0, 6.25, 4.93], [1.26, 0.7, 5.16], [0.0, 2.75, 5.87], [1.26, 8.26, 5.86], [1.26, 4.8, 6.58], [-0.0, 10.26, 6.79], [0.0, 6.82, 7.44], [1.26, 1.26, 7.65], [0.02, 3.33, 8.25], [1.26, 8.82, 8.38], [1.26, 5.37, 9.02], [0.0, 10.89, 9.38], [-0.01, 7.26, 9.96], [0.03, 3.96, 10.61], [1.26, 9.16, 10.79], [1.26, 5.92, 11.65], [1.26, 3.68, 12.69], [-0.01, 9.6, 12.8], [1.26, 7.55, 13.41], [0.02, 1.71, 13.46], [-0.01, 5.41, 14.02], [1.26, 10.88, 14.43], [1.26, 3.31, 15.06], [-0.0, 8.86, 15.18], [1.26, 6.78, 15.81], [-0.0, 1.33, 16.0], [-0.0, 4.76, 16.62], [1.26, 10.32, 16.85], [-0.0, 8.26, 17.55], [1.26, 2.76, 17.57], [1.26, 6.2, 18.26], [-0.0, 0.75, 18.5], [-0.0, 4.19, 19.13], [1.26, 9.76, 19.3], [-0.0, 7.67, 19.93], [1.26, 2.19, 20.08], [1.26, 5.64, 20.7], [-0.0, 0.12, 21.1], [2.53, 5.63, 2.31], [3.79, 0.13, 2.72], [3.79, 7.7, 3.34], [2.53, 2.16, 3.49], [3.79, 4.24, 4.12], [2.53, 9.69, 4.29], [2.52, 6.25, 4.93], [3.79, 0.69, 5.14], [2.52, 2.75, 5.87], [3.79, 8.25, 5.86], [3.79, 4.81, 6.58], [2.53, 10.26, 6.79], [2.52, 6.82, 7.44], [3.79, 1.27, 7.56], [2.51, 3.33, 8.25], [3.78, 8.8, 8.36], [3.78, 5.37, 9.03], [2.52, 10.89, 9.38], [2.53, 7.26, 9.96], [3.77, 2.0, 9.92], [2.49, 3.97, 10.61], [3.79, 9.19, 10.78], [3.78, 5.9, 11.66], [3.74, 0.45, 11.72], [3.78, 3.62, 12.63], [2.53, 9.6, 12.8], [3.8, 7.56, 13.4], [2.5, 1.71, 13.46], [2.54, 5.41, 14.02], [3.8, 10.89, 14.43], [3.79, 3.32, 15.04], [2.53, 8.86, 15.18], [3.8, 6.78, 15.8], [2.53, 1.33, 16.0], [2.53, 4.76, 16.62], [3.79, 10.32, 16.85], [2.53, 8.26, 17.55], [3.79, 2.76, 17.56], [3.79, 6.2, 18.26], [2.53, 0.75, 18.5], [2.53, 4.19, 19.13], [3.79, 9.75, 19.3], [2.53, 7.67, 19.93], [3.79, 2.19, 20.08], [3.79, 5.64, 20.7], [2.53, 0.12, 21.1], [5.06, 5.63, 2.31], [6.32, 0.13, 2.72], [6.32, 7.69, 3.34], [5.06, 2.16, 3.48], [6.32, 4.25, 4.12], [5.06, 9.69, 4.28], [5.05, 6.25, 4.93], [6.32, 0.69, 5.14], [5.06, 2.76, 5.85], [6.32, 8.25, 5.86], [6.32, 4.82, 6.57], [5.05, 10.26, 6.78], [5.06, 6.82, 7.45], [6.32, 1.26, 7.58], [5.05, 3.36, 8.22], [6.32, 8.82, 8.37], [6.32, 5.38, 9.02], [5.02, 10.88, 9.31], [5.07, 7.28, 9.98], [6.32, 2.01, 9.94], [5.04, 4.01, 10.6], [6.31, 9.32, 10.76], [6.32, 5.9, 11.66], [6.32, 0.44, 11.73], [6.32, 3.62, 12.63], [5.08, 9.64, 12.79], [6.32, 7.57, 13.39], [5.05, 1.72, 13.47], [5.05, 5.39, 13.99], [6.32, 10.88, 14.47], [6.32, 3.31, 15.03], [5.06, 8.86, 15.17], [6.32, 6.77, 15.79], [5.06, 1.33, 15.99], [5.06, 4.76, 16.61], [6.32, 10.32, 16.87], [5.06, 8.26, 17.55], [6.32, 2.76, 17.56], [6.32, 6.2, 18.26], [5.06, 0.75, 18.49], [5.06, 4.19, 19.13], [6.32, 9.75, 19.3], [5.06, 7.67, 19.92], [6.32, 2.19, 20.08], [6.32, 5.64, 20.69], [5.06, 0.12, 21.1], [7.58, 5.63, 2.31], [8.85, 0.13, 2.72], [8.85, 7.7, 3.34], [7.58, 2.16, 3.48], [8.85, 4.25, 4.12], [7.58, 9.69, 4.28], [7.59, 6.26, 4.93], [8.85, 0.69, 5.14], [7.58, 2.76, 5.85], [8.85, 8.25, 5.86], [8.85, 4.81, 6.58], [7.58, 10.26, 6.78], [7.58, 6.82, 7.45], [8.85, 1.27, 7.56], [7.59, 3.36, 8.22], [8.86, 8.8, 8.36], [8.85, 5.37, 9.03], [7.61, 10.88, 9.32], [7.57, 7.28, 9.98], [8.87, 2.0, 9.93], [7.59, 4.01, 10.61], [8.84, 9.19, 10.78], [8.85, 5.9, 11.66], [8.9, 0.45, 11.72], [8.86, 3.62, 12.63], [7.56, 9.64, 12.79], [8.83, 7.56, 13.39], [7.59, 1.72, 13.47], [7.59, 5.39, 13.99], [8.84, 10.89, 14.44], [8.85, 3.32, 15.04], [7.58, 8.86, 15.17], [8.84, 6.78, 15.8], [7.59, 1.33, 15.99], [7.58, 4.76, 16.61], [8.85, 10.32, 16.85], [7.58, 8.26, 17.55], [8.85, 2.76, 17.56], [8.85, 6.2, 18.26], [7.58, 0.75, 18.49], [7.58, 4.19, 19.13], [8.85, 9.75, 19.3], [7.58, 7.67, 19.92], [8.85, 2.19, 20.08], [8.85, 5.64, 20.7], [7.58, 0.12, 21.1], [1.27, 1.53, 10.99]], "top_of_the_easiest_route_A": [[1.26, 10.59, 0.04], [1.26, 7.37, 0.92], [0.0, 1.46, 1.1], [1.26, 3.48, 1.74], [0.0, 9.27, 1.76], [0.0, 3.76, 21.65], [1.26, 8.99, 21.68], [0.0, 6.97, 22.31], [1.26, 1.86, 22.49], [1.26, 5.08, 23.37], [3.79, 10.59, 0.04], [3.79, 7.37, 0.92], [2.53, 1.46, 1.1], [3.79, 3.48, 1.74], [2.53, 9.27, 1.76], [2.53, 3.76, 21.65], [3.79, 8.99, 21.68], [2.53, 6.97, 22.31], [3.79, 1.86, 22.49], [3.79, 5.08, 23.37], [6.32, 10.59, 0.04], [6.32, 7.37, 0.92], [5.06, 1.46, 1.1], [6.32, 3.48, 1.74], [5.06, 9.27, 1.76], [5.06, 3.76, 21.65], [6.32, 8.99, 21.68], [5.06, 6.97, 22.31], [6.32, 1.86, 22.49], [6.32, 5.08, 23.37], [8.85, 10.59, 0.04], [8.85, 7.37, 0.92], [7.58, 1.46, 1.1], [8.85, 3.48, 1.74], [7.58, 9.27, 1.76], [7.58, 3.76, 21.65], [8.85, 8.99, 21.68], [7.58, 6.97, 22.31], [8.85, 1.86, 22.49], [8.85, 5.08, 23.37], [0.02, 5.63, 2.31], [1.28, 0.14, 2.72], [1.3, 7.69, 3.34], [0.03, 2.17, 3.49], [1.32, 4.25, 4.12], [0.05, 9.7, 4.27], [0.07, 6.25, 4.92], [1.33, 0.72, 5.13], [0.09, 2.78, 5.87], [1.34, 8.26, 5.84], [1.37, 4.82, 6.6], [0.1, 10.29, 6.74], [0.11, 6.83, 7.42], [1.37, 1.3, 7.59], [0.15, 3.35, 8.28], [1.4, 8.83, 8.32], [1.43, 5.42, 9.04], [0.15, 10.91, 9.25], [0.19, 7.33, 9.91], [1.46, 1.92, 10.1], [0.13, 4.03, 10.62], [1.4, 9.28, 10.7], [3.4, 0.39, 11.72], [1.19, 3.71, 12.69], [-0.17, 9.44, 12.8], [0.99, 7.48, 13.65], [-0.18, 1.76, 13.42], [-0.13, 5.36, 14.12], [1.12, 10.88, 14.34], [1.12, 3.27, 15.08], [-0.18, 8.9, 15.23], [1.15, 6.78, 15.96], [-0.12, 1.27, 15.92], [-0.11, 4.73, 16.66], [1.16, 10.33, 16.84], [-0.09, 8.28, 17.59], [1.17, 2.71, 17.55], [1.19, 6.19, 18.32], [-0.07, 0.72, 18.46], [-0.06, 4.16, 19.13], [1.21, 9.76, 19.31], [-0.03, 7.67, 19.94], [1.21, 2.17, 20.07], [1.25, 5.63, 20.71], [-0.02, 0.11, 21.1], [2.55, 5.63, 2.32], [3.81, 0.14, 2.71], [3.83, 7.69, 3.35], [2.56, 2.17, 3.48], [3.84, 4.26, 4.13], [2.58, 9.7, 4.28], [2.6, 6.26, 4.95], [3.87, 0.72, 5.12], [2.61, 2.78, 5.87], [3.88, 8.27, 5.87], [3.89, 4.83, 6.62], [2.63, 10.29, 6.76], [2.66, 6.86, 7.46], [3.92, 1.32, 7.54], [2.66, 3.35, 8.28], [3.95, 8.9, 8.38], [3.93, 5.44, 9.09], [2.66, 10.89, 9.28], [2.8, 7.45, 9.99], [4.01, 1.95, 9.99], [2.65, 3.98, 10.63], [4.2, 6.03, 11.67], [5.95, 0.39, 11.73], [3.7, 3.8, 12.71], [2.31, 9.38, 12.82], [3.5, 7.4, 13.51], [2.35, 1.76, 13.44], [2.38, 5.33, 14.25], [3.68, 10.8, 14.22], [3.66, 3.28, 15.09], [2.38, 8.87, 15.22], [3.68, 6.79, 15.9], [2.4, 1.28, 15.95], [2.43, 4.72, 16.7], [3.7, 10.31, 16.79], [2.44, 8.28, 17.6], [3.71, 2.71, 17.56], [3.72, 6.2, 18.3], [2.45, 0.73, 18.49], [2.47, 4.15, 19.15], [3.74, 9.76, 19.29], [2.5, 7.67, 19.95], [3.75, 2.17, 20.08], [3.78, 5.63, 20.7], [2.51, 0.11, 21.11], [5.07, 5.63, 2.32], [6.34, 0.14, 2.71], [6.36, 7.69, 3.34], [5.09, 2.17, 3.48], [6.37, 4.26, 4.12], [5.11, 9.7, 4.28], [5.12, 6.26, 4.95], [6.39, 0.71, 5.12], [5.14, 2.79, 5.85], [6.4, 8.26, 5.84], [6.42, 4.83, 6.6], [5.16, 10.3, 6.76], [5.16, 6.85, 7.47], [6.44, 1.31, 7.55], [5.2, 3.37, 8.26], [6.46, 8.84, 8.28], [6.45, 5.41, 9.05], [5.16, 10.89, 9.36], [5.26, 7.41, 9.98], [6.53, 1.96, 10.0], [5.17, 4.0, 10.64], [6.57, 9.32, 10.61], [6.65, 5.96, 11.66], [8.48, 0.21, 11.65], [6.26, 3.74, 12.69], [5.89, 11.29, 11.82], [6.03, 7.5, 13.39], [4.88, 1.79, 13.42], [4.93, 5.37, 14.15], [6.15, 10.84, 14.31], [6.2, 3.27, 15.05], [4.9, 8.85, 15.1], [6.21, 6.8, 15.84], [4.94, 1.28, 15.95], [4.96, 4.74, 16.65], [6.21, 10.31, 16.8], [4.97, 8.27, 17.55], [6.24, 2.71, 17.53], [6.25, 6.2, 18.27], [4.99, 0.73, 18.49], [5.01, 4.16, 19.12], [6.27, 9.75, 19.29], [5.03, 7.67, 19.93], [6.28, 2.17, 20.07], [6.3, 5.64, 20.69], [5.04, 0.12, 21.11], [7.6, 5.63, 2.31], [8.86, 0.14, 2.72], [8.89, 7.69, 3.34], [7.62, 2.17, 3.48], [8.9, 4.25, 4.12], [7.64, 9.7, 4.27], [7.65, 6.25, 4.93], [8.92, 0.72, 5.14], [7.67, 2.78, 5.86], [8.93, 8.26, 5.84], [8.95, 4.81, 6.59], [7.69, 10.3, 6.73], [7.7, 6.82, 7.43], [8.97, 1.3, 7.59], [7.73, 3.36, 8.26], [8.97, 8.84, 8.29], [9.0, 5.39, 9.03], [7.74, 10.94, 9.22], [7.78, 7.31, 9.93], [9.04, 1.96, 10.05], [7.7, 4.01, 10.61], [9.01, 9.28, 10.68], [9.12, 5.97, 11.63], [9.62, -2.06, 11.9], [8.79, 3.74, 12.67], [7.4, 9.44, 12.77], [8.6, 7.44, 13.45], [7.44, 1.74, 13.36], [7.45, 5.37, 14.12], [8.69, 10.87, 14.33], [8.71, 3.28, 15.05], [7.42, 8.85, 15.16], [8.74, 6.79, 15.86], [7.48, 1.26, 15.9], [7.48, 4.75, 16.63], [8.73, 10.33, 16.84], [7.5, 8.27, 17.56], [8.76, 2.71, 17.53], [8.78, 6.2, 18.28], [7.52, 0.73, 18.46], [7.53, 4.16, 19.12], [8.79, 9.76, 19.3], [7.55, 7.67, 19.93], [8.8, 2.17, 20.06], [8.83, 5.63, 20.69], [7.57, 0.12, 21.1], [1.62, 6.06, 11.76]]}, "notes_on_the_results": {"doubts": ["For Ti in place of Cu, with one Cu vacancy, at the boundary: in this narrow cell it can travel through its periodic image, by a closed row of displaced atoms or by leaving a part of itself behind, which is no lone defect's route. Such forms, and the hops whose proposed paths do so, were set aside. ", "For Ti as an interstitial, or on a site beside an interstitial Cu atom, at the boundary: in this narrow cell it can travel through its periodic image, by a closed row of displaced atoms or by leaving a part of itself behind, which is no lone defect's route. Such forms, and the hops whose proposed paths do so, were set aside. ", "For Ti as an interstitial, or on a site beside an interstitial Cu atom, at the boundary: its highest hop along [11-6] moves 5 atoms at once, by 8.5 Å in all, in a cell only 10.1 Å wide, so its barrier may depend on that width."]}, "run_times": ["search for forms and paths on the learned potential PET-MAD, 28 runs (107 to 225 atoms): 2 to 3,021 s each on 8 vCPUs (AMD EPYC, AMD EPYC 9755, Intel Xeon).", "search for forms and paths on the learned potential PET-MAD, 4 runs (223 to 225 atoms): 2,407 to 9,962 s each on 16 vCPUs (AMD EPYC, AMD EPYC 9755, Intel Xeon).", "force constants on the learned potential PET-MAD, from which DFT's optimiser starts, 56 runs (223 to 225 atoms): 60 to 317 s each on 8 vCPUs (AMD EPYC, AMD EPYC 9755, Intel Xeon).", "r²SCAN relaxations of forms, paths and saddles in the DFT code, 69 runs (223 to 225 atoms): 20 to 442 s each on one H100.", "r²SCAN single point, with a search for lower electronic states, in the DFT code, 27 runs (107 to 225 atoms): 27 to 92 s each on one H100.", "PBEsol stresses of the perfect crystal, for its lattice, in the DFT code (1 atoms): 4 s on 16 vCPUs (AMD EPYC).", "PBEsol single point, with a search for lower electronic states, in the DFT code, 14 runs (107 to 225 atoms): 21 to 49 s each on one H100.", "RPBE stresses of the perfect crystal, for its lattice, in the DFT code (1 atoms): 5 s on 16 vCPUs (AMD EPYC).", "RPBE single point, with a search for lower electronic states, in the DFT code, 14 runs (107 to 225 atoms): 21 to 50 s each on one H100.", "r²SCAN single point, with a search for lower electronic states, in the DFT code (224 atoms): 56 s on one H200.", "PBEsol single point, with a search for lower electronic states, in the DFT code (224 atoms): 35 s on one H200.", "RPBE single point, with a search for lower electronic states, in the DFT code (224 atoms): 37 s on one H200.", "r²SCAN relaxations of forms, paths and saddles in the DFT code, 12 runs (107 to 108 atoms): 187 to 1,778 s each on 8 vCPUs (AMD EPYC, AMD EPYC 9755).", "r²SCAN single point, with a search for lower electronic states, in the DFT code, 2 runs (108 atoms): 371 to 647 s each on 16 vCPUs (AMD EPYC, Intel Xeon 6975P-C).", "PBEsol single point, with a search for lower electronic states, in the DFT code (108 atoms): 311 s on 8 vCPUs (AMD EPYC).", "RPBE single point, with a search for lower electronic states, in the DFT code (108 atoms): 339 s on 8 vCPUs (AMD EPYC)."]}